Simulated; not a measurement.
{"formula": "La2PtCu2", "space_group": "C2/m", "property": "plasma frequency and Fermi velocity", "method": {"name": "r²SCAN", "program": "The DFT code and BoltzTraP2 26.3.1", "known_error": "In our tests on 28 metals, its plasma frequencies missed the measured ones by 13% in the median and were mostly too high, most of all in the magnets Fe and FeSn, at 1.7 and 2.6 times the measured."}, "notes": ["BoltzTraP2 interpolated the bands from 2017 irreducible k-points. The sums over the Fermi surface are at 300 K, without spin–orbit coupling. The plasma frequency is Drude's, unscreened. All electrons are taken to have one mean free path λ, which isn't calculated. Correlations that make electrons heavier are left out."], "structure": {"cell": {"a": 10.782, "b": 4.178, "c": 11.597, "beta": 117.2}, "sites": [["La", "4i", 0.0583, 0, 0.3617], ["La", "4i", 0.1998, 0, 0.1149], ["Pt", "4i", 0.2665, 0, 0.6862], ["Cu", "4i", 0.3791, 0, 0.4215], ["Cu", "4i", 0.488, 0, 0.1073]], "relaxed_in": "r²SCAN", "starting_structure": "a calculated one from the Alexandria database"}, "values": {"plasma_frequency_eV": 2.9, "rms_fermi_velocity_1e5_m_per_s": 3.52, "resistivity_times_mean_free_path_1e-16_ohm_m2": 22.3, "lowest_plasma_frequency_eV": 2.61, "highest_plasma_frequency_eV": 3.28, "resistivity_times_mean_free_path_along_best_axis_1e-16_ohm_m2": 17.8, "resistivity_times_mean_free_path_along_worst_axis_1e-16_ohm_m2": 27.3}, "ground_state": {"method": "r²SCAN", "program": "dft", "energy_above_hull_meV_per_atom": 53, "magnetic_order": "none"}, "notes_on_the_results": {"notes": ["The plasma frequency is 3.28 eV along b, 2.75 at 19° from the normal to the ab plane and 2.61 at 19° from a, with a root mean square of 2.90. On their own k-mesh, these sums have 0.60 states per eV and atom at the Fermi level.", "The resistivity times λ is 17.8 × 10⁻¹⁶ Ω m² along b, 24.1 along [101] and 27.3 at 4° from [10−1], with a harmonic mean of 22.3."]}, "run_times": {"this_property": ["r²SCAN single point with band energies, 9 runs (10 atoms, 240 k-points): from 19 s (bands at 111 k-points) to 55 s (bands at 320 k-points) on 16 vCPUs (AMD EPYC), summing to 5.5 min.", "BoltzTraP2, band interpolation and Boltzmann transport, 4 runs (10 atoms, 7 bands): from 3 s (111 irreducible k-points) to 21 s (2,017 irreducible k-points) on 4 vCPUs (AMD EPYC), summing to 33 s.", "Together these used 90 vCPU-minutes."]}}